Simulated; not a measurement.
{"formula": "Ba2ZnN2", "space_group": "I4/mmm", "property": "spin–orbit splittings at the band edges", "method": {"name": "r²SCAN with spin–orbit coupling", "program": "dft", "known_error": "In our tests on 11 semiconductors with no atom heavier than tellurium, r²SCAN's split-off energies were typically 5% under the measured ones (in Carrier and Wei, arXiv:cond-mat/0403409), while its gaps are usually too narrow, and its spin splittings have had only one test against measurement (Sakano et al., arXiv:1205.3005)."}, "notes": ["The bands, and so the gap, were made self-consistent with spin–orbit coupling, with no atom moved.", "The crystal has an inversion, which with time reversal keeps every level twofold, so no band's spins are split.", "Coordinates of k are in the reciprocal axes of the conventional cell."], "values": {"r²SCAN_gap_without_the_coupling_eV": 0.73, "r²SCAN_gap_with_the_coupling_eV": 0.67, "valence_top_at": "Γ", "conduction_bottom_at": "zone-boundary point k = (0.5, 0.5, 0)", "valence_spin_splitting_meV": 0, "valence_spin_splitting_coefficient_α_eV_Å": 0, "conduction_spin_splitting_meV": 0, "conduction_spin_splitting_coefficient_α_eV_Å": 0}, "structure": {"cell": {"a": 4.175, "c": 12.906}, "sites": [["Ba", "4e", 0, 0, 0.3444], ["Zn", "2a", 0, 0, 0], ["N", "4e", 0, 0, 0.1409]], "relaxed_in": "r²SCAN", "starting_structure": "a measured one from the Crystallography Open Database"}, "ground_state": {"method": "r²SCAN", "program": "dft", "energy_above_hull_meV_per_atom": 0, "magnetic_order": "none"}, "notes_on_the_results": {"notes": ["Without the coupling, neither edge is a threefold level that lies clear of the other bands, so no split-off energy is given.", "The remaining notes are on the crystal's structure and ground state.", "At its size, the gap in r²SCAN is typically 20 to 40% too narrow, by our tests, and can be under half the real one."]}, "run_times": {"this_property": ["r²SCAN+SOC single point with band energies (5 atoms, 147 k-points, with a search for the band edges): 10 s on 16 vCPUs (AMD EPYC)."]}}